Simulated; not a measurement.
{"formula": "Mo3Te2Se4", "space_group": "P-6m2", "property": "dielectric response", "method": {"name": "r²SCAN perturbation theory for the field, and r²SCAN+rVV10 finite displacements for the vibrations, at 0 K", "program": "dft", "known_error": "In our tests against measurements, in r²SCAN, electronic permittivities over 5, in transition metals' compounds, were typically 16% too high (12 crystals), and static ones under 20 in those compounds were 13% off (10, mostly measured at room temperature)."}, "notes": ["In our tests on crystals that have gaps under 1.5 eV and no Pb or Bi, the electronic permittivity was up to 40% off.", "The indices and the reflectance, at normal incidence, hold well below the gap and above the vibrations, and the polarisability is by Clausius and Mossotti's relation. A single permittivity is a mean over directions, and the single index and the reflectance follow from the mean electronic permittivity. The principal indices are listed lowest first, and the birefringence is their spread.", "Tensors have x along a and y in the plane of a and b, and a Born tensor is that of the atom at its site's listed position, with a row for each direction of the field. An element's sites are numbered in the structure's order.", "The listed frequencies are harmonic, at Γ and transverse, with each degenerate set given once. Stability away from Γ wasn't calculated.", "The values leave out spin–orbit coupling.", "The remaining notes are on the crystal's structure and ground state.", "Without spin–orbit coupling, a narrow gap in r²SCAN+rVV10 of a compound of Sb, Te, Hg or Tl can be too wide as well as too narrow."], "caution": "Some of these results are doubtful; see the notes after them.", "values": {"static_permittivity": 14.1, "electronic_permittivity": 13.5, "ionic_permittivity": 0.59, "refractive_index": 3.68, "principal_refractive_indices": [2.529, 4.138, 4.138], "birefringence": 1.609, "reflectance_below_the_gap": 0.328, "electronic_polarisability_Å3_per_formula_unit": 39.7, "static_permittivity_tensor": [[18.0, 0, 0], [0, 18.0, 0], [0, 0, 6.47]], "electronic_permittivity_tensor": [[17.1, 0, 0], [0, 17.1, 0], [0, 0, 6.4]], "born_charges_e": [{"site": "Mo1", "mean": -2.44, "tensor": [[-3.25, 0, 0], [0, -3.25, 0], [0, 0, -0.8]]}, {"site": "Mo2", "mean": -1.27, "tensor": [[-1.52, 0, 0], [0, -1.52, 0], [0, 0, -0.76]]}, {"site": "Te", "mean": 1.2, "tensor": [[1.62, 0, 0], [0, 1.62, 0], [0, 0, 0.36]]}, {"site": "Se1", "mean": 0.65, "tensor": [[0.76, 0, 0], [0, 0.76, 0], [0, 0, 0.44]]}, {"site": "Se2", "mean": 0.63, "tensor": [[0.76, 0, 0], [0, 0.76, 0], [0, 0, 0.36]]}], "infrared_active_frequencies_cm-1": [21, 34, 165, 242, 243, 279, 296, 346], "permittivity_that_each_adds": [0.0, 0.0, 0.0, 0.41, 0.0, 0.16, 0.01, 0.01], "other_optical_frequencies_cm-1": [6, 33, 120, 164, 177, 244, 279, 347], "highest_polar_longitudinal_frequency_cm-1": 347}, "structure": {"cell": {"a": 3.379, "c": 20.831}, "sites": [["Mo", "1a", 0, 0, 0], ["Mo", "2h", "1/3", "2/3", 0.3294], ["Te", "2h", "1/3", "2/3", 0.0892], ["Se", "2g", 0, 0, 0.251], ["Se", "2g", 0, 0, 0.4078]], "relaxed_in": "r²SCAN+rVV10", "starting_structure": "a calculated one from the Alexandria database"}, "ground_state": {"method": "r²SCAN+rVV10", "program": "dft", "energy_above_hull_meV_per_atom": 37, "magnetic_order": "none"}, "notes_on_the_results": {"notes": ["The least direct gap is only 0.69 eV in r²SCAN+rVV10, whose gaps are usually too narrow, so the electronic permittivity and the figures that grow with it may be too large. In our tests r²SCAN's ε∞ was 7% above measurement in GaAs, but 29% in Cu₂O, whose band edge has d states.", "Of the 0.59 that the ions add to the mean permittivity, 0.41 comes from the vibration at 242 cm⁻¹ (kinetic energy 73% Mo and 27% Te) and 0.16 from that at 279 cm⁻¹ (62% Mo and 38% Se). The polar vibrations' mean frequency, weighted by what each adds and taken over inverse squares, is 253 cm⁻¹. That leaves out those under 242 cm⁻¹, which together add under 0.01.", "The lowest optical vibration's kinetic energy is 62% Se and 38% Mo, and the highest one's 62% Mo and 38% Se.", "The lowest frequency is too near zero to tell whether the crystal would distort, since for such a vibration a real one under 20 cm⁻¹ can't be told from an imaginary one.", "In this method a strain lowers the structure's energy, so it is mechanically unstable, and these values are for it undistorted."]}, "run_times": {"this_property": ["r²SCAN+rVV10 finite-difference Γ-point phonons with their ground state (9 atoms, 242 k-points): 2.0 min on 16 vCPUs (Intel Xeon).", "r²SCAN DFPT permittivity and Born charges with their ground state (9 atoms, 242 k-points, further k-points of its own for the field's response): 34 s on 16 vCPUs (AMD EPYC).", "Together these used 41 vCPU-minutes."]}}